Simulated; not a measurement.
{"material": "amorphous SiO₂/largely crystalline HfO₂ with an oxide layer of Te, at 10.9×10¹⁴ cations/cm²", "family": "thinner and thicker dipole layers between amorphous silica and largely crystalline hafnia", "design": {"dopant": "Te", "codopant": null, "share": 50, "cations": 12}, "added_cations_1e14_per_cm2": {"Te": 10.88}, "method": "Learned potentials made this structure. NEP89 quenched the two films, and PET-MAD relaxed them, and then, with every mass set to 25 u, melted the middle of the stack at 5000 K, held it at 3200 K for 4.5 ps, cooled it to 1400 K in 9 ps and then to 100 K, and relaxed it. r²SCAN at 500 eV (PAW, Γ point, dipole correction) then relaxed it for up to 12 steps, towards 0.12 eV/Å. Atoms tagged 0 stayed where the potentials put them, and those tagged 2 moved as one body. The undoped stacks' and crystalline oxides' values were calculated beforehand in the DFT code, with the same PAW files. A threshold shift is the vacuum step of a blank, which is the same stack with a layer of HfO₂, less this stack's. The blank's layer has as many cations as this one. What HSE06 adds to the blank is taken from a blank with eight. No cell was tested for whether bonds still join the silica to the hafnia.", "check_against_measurements": "At this dose the method failed its check. With La, Al and Y, mean shifts from the blank were 0.37 V off, where predicting no shift gives 0.29, though the three came out in the measured order. From the stack with no layer, which wasn't the check's zero, they were 0.20 V off. The measured values were interpolated or scaled from other doses, and the other elements and quantities are unchecked at this one. No measured shift was compared for Te.", "limits": "There is no silicon channel, gate metal or fixed charge, and the layer was put at the interface by hand. The potentials have no explicit long-range electrostatics. PET-MAD's energies favour large dipoles more than r²SCAN's do, so it probably exaggerates differences between layers. The slab's free faces can set its gap. The melt's height is fixed by an assumed volume for each oxide, which the added thickness mostly repeats.", "note": "This is one small glass. Its step scatters from glass to glass by 0.6 to 1.2 V, depending on the layer, so only the mean of many is a prediction. A state's shares are as the DFT code divides it among the atoms, and another division would give other shares.", "zero_of_the_shifts": "The blank only adds HfO₂ to HfO₂, which should shift nothing, yet its vacuum step lies 0.41 ± 0.05 V from that of the stack with no layer, for an unknown cause. So the zero of these shifts is unsure by about that much, and those from the blank were mostly more negative than the measured ones.", "threshold_shift_of_all_cells_V": {"mean": -0.941, "standard_error": 0.08, "cells": 128, "mean_from_the_stack_with_no_layer": -0.531}, "r2SCAN": {"vacuum_step_hafnia_less_silica_eV": -0.803, "slab_gap_eV": 3.297, "highest_filled_state_shares": {"O": 0.71, "Si": 0.0, "Hf": 0.01, "Te": 0.27}, "lowest_empty_state_shares": {"O": 0.44, "Si": 0.02, "Hf": 0.01, "Te": 0.53}, "threshold_shift_V": -0.924, "largest_force_left_eV_per_angstrom": 0.179, "dopants": {"Te": {"effective_coordination_number": 3.25, "oxygen_bond_angstrom": 1.928, "share_of_its_oxygens_on_Si": 0.18, "share_of_its_oxygens_on_Hf": 0.48}}, "Si_O_Si_bridges": 45, "oxygens_on_one_Si": 6, "O_O_bonds": 0}, "structure_from_the_learned_potentials": {"cell_angstrom": [10.5, 10.5, 32.0], "elements": "O O O Si O Si Si Si Si O O O Si O O Si O O Si O Si O O Si O Si O Si O Si O O O O O Si O O Si O Si O O O O O O Si O O O O O O O Si O Si Si Si Si O Si O O O O O Si O O O O Hf O Hf Hf O O O O O O O O O Hf Hf O O O Hf O Hf O O O O Hf O Hf O O O Hf O Hf Hf O O O O Hf Hf Hf O Hf Hf O Hf O O O Hf Hf Hf O O O Hf O Hf O O O O O O O O Hf O O O Te O O Te O O Te O O O O O O O O O O O O O O O Te Te Te Te Te O Te Te O O Te O O Te", "tags": "101001111001011111000011000010001111110101010010000100011110101101010100221221221222211121211122222122112111212212211112111122121221112121111222111111111111111111111111111111111111", "positions_angstrom": [[3.092, 5.281, 10.151], [8.64, 5.703, 7.67], [2.253, 9.809, 9.176], [5.654, 4.928, 6.86], [6.681, 10.021, 8.969], [6.071, 0.98, 9.227], [0.78, 4.037, 12.189], [1.247, 8.91, 12.07], [1.658, 4.838, 9.411], [6.353, 4.644, 8.306], [8.553, 8.902, 7.551], [0.962, 2.423, 12.376], [1.719, 0.686, 8.651], [8.648, 1.062, 12.114], [8.033, 6.204, 11.964], [8.977, 10.055, 11.621], [4.759, 0.7, 10.128], [10.19, 9.21, 12.216], [2.967, 1.622, 6.082], [2.766, 3.223, 5.77], [8.082, 9.222, 9.049], [2.188, 3.916, 8.139], [7.799, 7.82, 9.856], [1.909, 1.436, 11.549], [8.873, 7.211, 5.522], [7.969, 4.474, 8.516], [9.904, 9.843, 5.51], [2.728, 4.519, 6.724], [7.474, 3.472, 12.279], [0.227, 0.651, 6.052], [0.451, 7.987, 6.892], [4.494, 1.259, 5.588], [5.79, 5.094, 11.025], [9.115, 10.066, 9.984], [8.274, 4.499, 10.068], [2.688, 8.331, 9.508], [1.546, 1.612, 9.97], [9.803, 5.852, 17.565], [8.563, 2.838, 6.129], [3.452, 1.767, 11.996], [8.208, 5.837, 6.099], [7.066, 1.89, 10.145], [2.876, 1.287, 7.676], [6.0, 1.255, 12.434], [8.455, 3.114, 7.742], [5.592, 3.574, 5.994], [1.831, 10.394, 11.935], [9.53, 8.482, 6.338], [0.432, 0.506, 7.667], [6.58, 5.996, 6.052], [1.726, 0.815, 5.389], [2.07, 4.866, 12.672], [4.114, 5.325, 6.986], [0.811, 6.047, 8.678], [7.326, 1.817, 5.713], [7.483, 7.643, 11.446], [4.384, 9.657, 12.279], [4.648, 0.692, 11.744], [4.525, 8.143, 11.66], [1.43, 6.865, 7.426], [7.322, 1.947, 11.764], [1.761, 5.754, 6.275], [7.343, 4.832, 11.364], [0.683, 4.249, 10.555], [8.563, 4.352, 5.443], [8.654, 1.617, 18.876], [5.712, 1.647, 7.827], [4.181, 8.221, 10.091], [5.797, 2.002, 6.256], [7.793, 9.086, 12.119], [2.737, 7.598, 8.056], [9.898, 2.016, 5.748], [8.223, 3.06, 24.797], [9.697, 10.059, 26.182], [1.628, 9.93, 21.048], [9.699, 3.06, 26.182], [1.86, 8.309, 25.079], [6.836, 8.488, 22.905], [0.493, 4.808, 26.549], [2.973, 6.559, 24.794], [9.582, 1.304, 22.714], [5.694, 6.561, 24.6], [8.552, 1.311, 26.61], [3.301, 4.81, 26.608], [8.221, 6.563, 24.798], [9.335, 3.058, 20.93], [5.462, 3.084, 22.437], [2.933, 8.241, 21.336], [0.492, 8.31, 26.552], [7.242, 6.592, 21.384], [5.693, 10.06, 24.601], [5.451, 10.06, 22.491], [4.324, 4.771, 22.764], [0.236, 6.488, 22.493], [0.446, 3.059, 24.594], [5.741, 1.309, 26.557], [2.975, 3.06, 24.794], [8.552, 8.312, 26.611], [4.447, 3.058, 26.184], [1.591, 4.811, 22.926], [7.11, 1.311, 25.086], [3.3, 1.31, 26.607], [9.946, 6.925, 14.663], [1.614, 1.304, 22.82], [7.112, 4.81, 25.084], [7.378, 5.194, 19.194], [5.543, 6.557, 22.523], [0.165, 9.966, 22.418], [0.444, 10.058, 24.595], [6.825, 4.687, 22.913], [0.444, 6.56, 24.595], [8.553, 4.812, 26.609], [7.914, 8.534, 21.042], [7.108, 8.311, 25.087], [1.862, 4.808, 25.079], [1.151, 4.779, 15.512], [2.917, 4.892, 21.245], [4.968, 9.699, 18.865], [6.811, 3.042, 20.892], [4.444, 10.059, 26.185], [1.542, 8.286, 22.986], [4.137, 3.25, 20.722], [1.076, 1.686, 18.401], [8.059, 4.73, 21.183], [1.861, 1.31, 25.078], [9.697, 6.56, 26.182], [4.24, 9.762, 20.795], [5.741, 4.809, 26.554], [9.835, 5.82, 20.496], [4.444, 6.558, 26.184], [5.696, 3.059, 24.6], [8.171, 1.34, 21.205], [9.276, 10.131, 20.888], [6.81, 1.338, 22.909], [3.299, 8.31, 26.606], [4.316, 8.308, 22.836], [0.492, 1.31, 26.55], [4.2, 6.523, 21.035], [9.51, 4.841, 22.737], [3.148, 10.492, 18.106], [0.154, 3.102, 22.5], [2.972, 10.06, 24.795], [8.221, 10.061, 24.798], [5.74, 8.31, 26.559], [3.313, 6.521, 17.989], [10.029, 4.485, 13.096], [3.342, 8.047, 19.116], [2.736, 1.394, 21.15], [8.7, 7.845, 19.157], [1.724, 8.242, 13.462], [9.92, 4.935, 15.038], [3.654, 2.732, 17.508], [3.803, 0.414, 15.426], [5.134, 1.206, 19.356], [6.196, 8.008, 19.486], [6.642, 0.038, 15.424], [4.222, 1.331, 22.508], [0.193, 9.515, 15.671], [3.686, 6.917, 12.368], [5.965, 7.586, 11.892], [4.907, 8.697, 16.956], [1.673, 7.994, 10.782], [9.596, 2.785, 16.568], [6.48, 2.319, 17.166], [1.656, 6.626, 21.067], [2.652, 5.175, 19.099], [5.245, 2.904, 18.658], [10.064, 2.902, 18.349], [10.353, 6.867, 18.986], [6.929, 6.747, 18.243], [0.974, 7.945, 15.229], [1.612, 3.107, 21.044], [5.06, 9.535, 15.262], [7.724, 0.854, 17.028], [5.111, 5.878, 17.993], [6.768, 10.213, 20.934], [2.481, 1.27, 16.957], [9.553, 8.132, 22.296], [6.868, 10.139, 18.134], [3.881, 5.049, 11.903]]}, "structure_after_r2SCAN": {"cell_angstrom": [10.5, 10.5, 32.0], "elements": "O O O Si O Si Si Si Si O O O Si O O Si O O Si O Si O O Si O Si O Si O Si O O O O O Si O O Si O Si O O O O O O Si O O O O O O O Si O Si Si Si Si O Si O O O O O Si O O O O Hf O Hf Hf O O O O O O O O O Hf Hf O O O Hf O Hf O O O O Hf O Hf O O O Hf O Hf Hf O O O O Hf Hf Hf O Hf Hf O Hf O O O Hf Hf Hf O O O Hf O Hf O O O O O O O O Hf O O O Te O O Te O O Te O O O O O O O O O O O O O O O Te Te Te Te Te O Te Te O O Te O O Te", "tags": "101001111001011111000011000010001111110101010010000100011110101101010100221221221222211121211122222122112111212212211112111122121221112121111222111111111111111111111111111111111111", "positions_angstrom": [[3.104, 5.272, 10.143], [8.64, 5.703, 7.67], [2.238, 9.803, 9.163], [5.654, 4.928, 6.86], [6.681, 10.021, 8.969], [6.066, 0.98, 9.23], [0.811, 4.013, 12.206], [1.213, 8.879, 12.045], [1.665, 4.836, 9.414], [6.353, 4.644, 8.306], [8.553, 8.902, 7.551], [0.973, 2.395, 12.387], [1.719, 0.686, 8.651], [8.643, 1.063, 12.114], [8.046, 6.202, 11.969], [8.959, 10.064, 11.607], [4.763, 0.703, 10.143], [10.174, 9.236, 12.21], [2.967, 1.622, 6.082], [2.766, 3.223, 5.77], [8.082, 9.222, 9.049], [2.188, 3.916, 8.139], [7.824, 7.807, 9.837], [1.92, 1.396, 11.571], [8.873, 7.211, 5.522], [7.969, 4.474, 8.516], [9.904, 9.843, 5.51], [2.728, 4.519, 6.724], [7.498, 3.474, 12.274], [0.227, 0.651, 6.052], [0.451, 7.987, 6.892], [4.494, 1.259, 5.588], [5.815, 5.073, 11.0], [9.114, 10.073, 9.974], [8.296, 4.505, 10.062], [2.677, 8.332, 9.498], [1.558, 1.586, 9.989], [9.47, 5.088, 17.417], [8.563, 2.838, 6.129], [3.455, 1.73, 12.032], [8.208, 5.837, 6.099], [7.064, 1.896, 10.141], [2.876, 1.287, 7.676], [6.011, 1.268, 12.438], [8.455, 3.114, 7.742], [5.592, 3.574, 5.994], [1.853, 10.345, 11.951], [9.53, 8.482, 6.338], [0.432, 0.506, 7.667], [6.58, 5.996, 6.052], [1.726, 0.815, 5.389], [2.125, 4.822, 12.678], [4.114, 5.325, 6.986], [0.811, 6.047, 8.678], [7.326, 1.817, 5.713], [7.497, 7.63, 11.421], [4.427, 9.631, 12.271], [4.666, 0.681, 11.764], [4.542, 8.134, 11.62], [1.43, 6.865, 7.426], [7.324, 1.954, 11.759], [1.761, 5.754, 6.275], [7.365, 4.829, 11.36], [0.711, 4.24, 10.569], [8.563, 4.352, 5.443], [8.337, 0.942, 18.591], [5.712, 1.647, 7.827], [4.174, 8.234, 10.064], [5.797, 2.002, 6.256], [7.78, 9.081, 12.088], [2.737, 7.598, 8.056], [9.898, 2.016, 5.748], [7.855, 2.308, 24.591], [9.328, 9.307, 25.976], [1.29, 9.178, 20.85], [9.33, 2.307, 25.976], [1.491, 7.557, 24.872], [6.487, 7.74, 22.685], [0.124, 4.055, 26.343], [2.604, 5.807, 24.588], [9.222, 0.553, 22.517], [5.325, 5.809, 24.394], [8.183, 0.558, 26.404], [2.932, 4.057, 26.402], [7.853, 5.81, 24.592], [8.986, 2.304, 20.729], [5.106, 2.332, 22.236], [2.597, 7.486, 21.124], [0.124, 7.558, 26.346], [6.893, 5.843, 21.179], [5.324, 9.307, 24.395], [5.1, 9.307, 22.281], [3.963, 4.018, 22.576], [-0.113, 5.737, 22.291], [0.078, 2.306, 24.388], [5.372, 0.557, 26.351], [2.606, 2.307, 24.587], [8.184, 7.559, 26.404], [4.078, 2.306, 25.978], [1.234, 4.064, 22.714], [6.742, 0.558, 24.88], [2.931, 0.558, 26.401], [10.078, 6.778, 14.949], [1.249, 0.554, 22.603], [6.743, 4.058, 24.878], [7.059, 4.458, 18.983], [5.196, 5.804, 22.32], [-0.185, 9.213, 22.206], [0.075, 9.306, 24.389], [6.465, 3.941, 22.705], [0.076, 5.808, 24.389], [8.185, 4.06, 26.403], [7.564, 7.789, 20.818], [6.74, 7.559, 24.881], [1.493, 4.056, 24.872], [1.138, 4.486, 15.565], [2.578, 4.14, 21.048], [4.649, 8.984, 18.647], [6.466, 2.296, 20.707], [4.075, 9.307, 25.979], [1.188, 7.528, 22.777], [3.79, 2.502, 20.527], [0.698, 0.798, 18.094], [7.705, 3.981, 20.974], [1.492, 0.558, 24.872], [9.329, 5.808, 25.975], [3.911, 8.992, 20.571], [5.373, 4.056, 26.348], [9.511, 5.064, 20.282], [4.076, 5.806, 25.978], [5.328, 2.306, 24.394], [7.817, 0.595, 21.015], [8.931, 9.394, 20.676], [6.448, 0.583, 22.704], [2.931, 7.557, 26.4], [3.96, 7.558, 22.636], [0.124, 0.558, 26.343], [3.862, 5.767, 20.834], [9.151, 4.096, 22.531], [2.853, 9.713, 17.84], [-0.204, 2.355, 22.292], [2.603, 9.308, 24.588], [7.852, 9.308, 24.591], [5.372, 7.557, 26.353], [2.987, 5.744, 17.788], [10.083, 4.494, 13.118], [3.002, 7.265, 18.904], [2.375, 0.641, 20.932], [8.397, 7.094, 18.954], [1.618, 8.091, 13.39], [9.919, 4.735, 15.114], [3.287, 1.933, 17.35], [3.39, -0.648, 15.15], [4.843, 0.47, 19.151], [5.889, 7.266, 19.271], [6.262, -0.634, 15.227], [3.852, 0.57, 22.296], [0.555, 9.258, 15.896], [3.696, 6.908, 12.322], [5.972, 7.548, 11.826], [4.668, 7.884, 16.777], [1.646, 7.978, 10.748], [9.433, 2.264, 16.333], [6.102, 1.607, 16.946], [1.305, 5.879, 20.845], [2.357, 4.406, 18.904], [4.842, 2.165, 18.445], [9.812, 2.16, 18.117], [10.036, 6.133, 18.816], [6.585, 5.989, 18.035], [1.223, 7.703, 15.211], [1.257, 2.353, 20.837], [4.826, 8.677, 15.065], [7.358, 0.187, 16.811], [4.792, 5.141, 17.79], [6.421, 9.465, 20.725], [2.092, 0.44, 16.696], [9.211, 7.379, 22.059], [6.579, 9.425, 17.904], [3.906, 5.043, 11.879]]}, "run_times": ["melt and quench of 2 cells with the learned potential PET-MAD, 64 runs (180 atoms): 2,871 to 10,060 s each on 4 vCPUs (AMD EPYC, Intel Xeon).", "r²SCAN relaxation, 128 runs (180 atoms): 181 to 1,734 s each on 16 vCPUs (AMD EPYC, Intel Xeon).", "HSE06 single point, 4 runs (180 atoms): 1,315 to 2,470 s each on 16 vCPUs (Intel Xeon)."]}